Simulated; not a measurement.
{"formula": "Ni3Zn", "space_group": "I4/mmm", "property": "Bader charges", "method": {"name": "r²SCAN, with Bader's analysis of the density", "program": "our DFT code", "known_error": "In our tests on over 100 crystals, our DFT code's and VASP's mean charges of an element differed by 0.01 e in the median, and by about 0.3 e at most, in perchlorates, where our DFT code's match a calculation with all the electrons."}, "notes": ["Sites are numbered by element in the order of the structure's list, and are given only where an element's atoms differ by 0.05 e or more.", "A Bader charge is not an oxidation state: in a salt it's usually smaller, and in an alloy it also counts how the atoms share the space.", "Our own script averages the atoms' charges, and gives any maximum of the density on a bond between two like atoms of a non-metal or metalloid to those atoms.", "Electrons between the atoms, as in an electride, count as an atom's unless the density has a maximum there.", "The remaining notes are on the crystal's structure and ground state.", "r²SCAN can give a metal moments that are too large, or that the real one lacks, and can choose the wrong order."], "values": {"mean_charges_e": {"Ni": -0.09, "Zn": 0.28}, "charges_of_unlike_sites_e": {"Ni1": -0.05, "Ni2": -0.12}, "mean_basin_volumes_Å3": {"Ni": 11.2, "Zn": 10.5}}, "structure": {"cell": {"a": 3.575, "c": 6.904}, "sites": [["Ni", "2a", 0, 0, 0], ["Ni", "4d", 0, 0.5, 0.25], ["Zn", "2b", 0, 0, 0.5]], "relaxed_in": "r²SCAN", "starting_structure": "a calculated one from the Materials Project"}, "ground_state": {"method": "r²SCAN", "program": "our DFT code", "energy_above_hull_meV_per_atom": 20, "magnetic_order": "ferromagnetic"}, "run_times": {"this_property": ["Our DFT code, r²SCAN single point with Bader charges (4 atoms, 4,800 k-points, spin-polarised): 68 s on 4 vCPUs (AMD EPYC)."]}}